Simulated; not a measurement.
{"material": "amorphous Si₇₆Mg₂₄ oxide", "family": "silicate glasses and oxynitrides", "design": {"base": "Si", "second": "Mg", "second_percent": 24, "third": null, "third_percent": 0, "fourth": null, "fourth_percent": 0, "nitrogen": 0}, "nominal_atomic_percent": {"Mg": 8.7, "O": 63.77, "Si": 27.54}, "method": "One cell of this glass, which learned potentials quenched from the melt and DFT then relaxed. One cell's values scatter about the glass's. Springs kept the hot anions from pairing. So fast a quench leaves more disorder than a real glass has, and the composition may really crystallise or unmix. VASP then calculated the cells in r²SCAN+rVV10 at one k-point, without spin. A cell counts as relaxed if no force is over 0.15 eV/Å. A learned potential proposes how the ions follow a strain or a field, and directions in which it slides are pinned. That can leave one cell's modulus a fifth too high. The moduli are Voigt's averages, an upper bound. Neighbours are counted within 1.32 times the cation's usual distance to its three nearest anions, and their means are over the cations. The mean bond length averages each kind of bond's median. The formation energy is from the elements' crystals and molecules, whose runs had their own cutoff and k-meshes, with no correction. The electrons' responses are plain r²SCAN's. The spectrum is of independent electrons on a finer mesh, with the empty bands raised by HSE06's shift. Tauc's line is fitted where α is 30,000 to 200,000 per cm, and no gap is given where it ends well below the cells' lowest transitions. The index is at 633 nm, from ε∞ in a finite field, with that spectrum's dispersion.", "check_against_measurements": {"summary": "Against measurements on dense films and bulk glasses of oxides and oxynitrides, this method's mean error, and its root-mean-square error in a change, were: density 1% low and 5% (45 cases); Young's modulus 18% low and 21% (29 cases); index 1% high and 3% (34 cases); dielectric constant κ 3% low and 37% (76 cases); Tauc gap 13% low and 23% (31 cases, and 1 with no value). Over amorphous materials of all sorts, they were 1% high and 2% for 50 bond lengths, and 1% high and 13% for 53 coordination numbers. No formation energy or thermal conductivity was compared.", "properties": {"density": {"bar": "met", "least_change_taken_as_resolved": "12%"}, "Young's modulus": {"bar": "missed, with an error in a change of 21% (23% among films), against a bar of 11% and 64% for predicting no change", "least_change_taken_as_resolved": "26%"}, "refractive index": {"bar": "missed, with an error in a change of 4.1% among films, against a bar of 3.5% and 19% for predicting no change", "least_change_taken_as_resolved": "7%"}, "dielectric constant κ": {"bar": "missed, with an error in a change of 37% (45% among films), against a bar of 15% and 90% for predicting no change", "least_change_taken_as_resolved": "45%"}, "Tauc gap": {"bar": "missed, with an error in a change of 23%, against a bar of 9% and 39% for predicting no change", "least_change_taken_as_resolved": "26%"}, "mean bond length": {"bar": "missed, with an error in a change of 2.7% among films, against a bar of 2% and 22% for predicting no change", "least_change_taken_as_resolved": "4%"}, "mean coordination number": {"bar": "missed, with an error in a change of 13% (15% among films), against a bar of 10% and 69% for predicting no change", "least_change_taken_as_resolved": "17%"}}}, "atoms_in_the_cell": {"Mg": 9, "O": 65, "Si": 28}, "density_g_per_cm3": 2.334, "youngs_modulus_gpa": 65.711, "mean_coordination": 4.027, "mean_bond_length_angstrom": 1.714, "formation_energy_ev_per_atom": -2.945, "bulk_modulus_gpa": 38.371, "shear_modulus_gpa": 27.051, "failures": [], "structure_from_the_learned_potential": {"cubic_cell_side_angstrom": 11.36, "positions_angstrom": {"Mg": [[7.544, 8.953, 7.528], [0.721, 8.035, 11.079], [2.901, 7.216, 8.675], [6.406, 2.569, 10.777], [4.708, 9.562, 6.698], [4.328, 1.448, 9.917], [1.023, 8.519, 6.463], [10.489, 2.3, 10.166], [10.583, 2.533, 7.313]], "O": [[7.499, 2.494, 3.701], [7.008, 6.338, 0.172], [0.465, 10.583, 1.304], [10.885, 9.56, 10.521], [4.385, 6.156, 10.799], [11.083, 3.825, 2.82], [3.352, 5.049, 8.777], [4.872, 0.774, 2.937], [10.26, 0.91, 6.501], [8.328, 7.536, 5.484], [0.523, 2.053, 8.74], [6.201, 7.306, 3.923], [0.943, 1.421, 2.748], [6.449, 5.598, 5.804], [2.742, 8.836, 5.47], [5.091, 10.307, 0.995], [5.638, 8.396, 10.564], [5.124, 7.443, 1.593], [3.441, 9.022, 8.044], [6.137, 10.416, 7.786], [8.11, 0.263, 2.523], [7.501, 3.223, 6.251], [11.078, 7.416, 9.427], [5.104, 1.44, 0.376], [0.671, 2.856, 5.036], [3.179, 2.318, 8.551], [1.909, 1.194, 6.637], [6.136, 1.482, 9.118], [8.357, 0.286, 8.187], [0.784, 6.301, 0.487], [9.973, 1.655, 3.863], [5.201, 3.872, 7.375], [3.105, 2.002, 4.452], [9.149, 9.44, 3.725], [10.902, 8.265, 5.311], [10.189, 0.727, 11.137], [2.701, 3.725, 6.48], [4.101, 10.963, 5.157], [5.498, 1.857, 5.289], [0.108, 9.496, 7.906], [6.03, 8.125, 6.482], [2.343, 8.667, 10.213], [7.776, 0.676, 5.609], [2.11, 10.49, 3.398], [6.89, 10.696, 10.298], [4.27, 10.638, 9.994], [2.165, 11.286, 9.007], [4.416, 9.147, 3.38], [1.358, 6.766, 7.536], [8.906, 8.777, 8.81], [2.42, 4.318, 11.196], [4.777, 3.517, 10.294], [7.546, 5.024, 8.097], [11.136, 3.762, 0.193], [9.211, 5.238, 1.314], [9.298, 9.854, 1.126], [0.672, 5.029, 9.456], [10.204, 5.551, 7.693], [8.881, 9.876, 6.269], [9.105, 5.647, 10.069], [9.168, 2.595, 1.626], [7.696, 3.782, 11.136], [9.502, 3.295, 8.743], [2.859, 0.398, 1.249], [6.975, 9.224, 2.349]], "Si": [[4.491, 0.413, 1.409], [3.775, 4.707, 10.396], [9.061, 4.843, 8.666], [0.153, 6.202, 8.437], [1.827, 1.301, 8.252], [5.552, 9.984, 10.835], [8.193, 5.25, 0.001], [6.86, 0.083, 8.802], [8.385, 10.013, 2.444], [9.433, 8.736, 5.163], [10.115, 3.916, 1.516], [8.669, 1.715, 2.892], [5.691, 8.339, 2.806], [6.649, 4.442, 6.895], [3.237, 9.756, 4.301], [5.577, 7.05, 0.115], [0.006, 2.418, 3.6], [4.414, 1.048, 4.444], [2.948, 9.867, 9.323], [10.476, 10.647, 0.315], [6.743, 7.149, 5.422], [7.097, 2.06, 5.211], [10.461, 8.933, 8.99], [3.66, 3.755, 7.792], [0.902, 4.945, 11.073], [2.125, 2.453, 5.636], [1.562, 0.034, 2.165], [8.924, 0.117, 6.647]]}}, "structure_relaxed_by_dft": {"cubic_cell_side_angstrom": 11.331, "positions_angstrom": {"Mg": [[7.522, 8.921, 7.544], [0.715, 8.057, 11.124], [2.892, 7.208, 8.705], [6.408, 2.578, 10.74], [4.706, 9.499, 6.696], [4.322, 1.457, 9.912], [1.019, 8.498, 6.441], [10.426, 2.337, 10.146], [10.547, 2.499, 7.301]], "O": [[7.519, 2.504, 3.742], [6.907, 6.232, 0.16], [0.477, 10.538, 1.325], [10.874, 9.582, 10.502], [4.309, 6.188, 10.7], [11.005, 3.799, 2.828], [3.297, 5.019, 8.741], [4.911, 0.727, 2.953], [10.268, 0.883, 6.443], [8.297, 7.511, 5.325], [0.506, 2.042, 8.733], [6.04, 7.266, 3.926], [0.995, 1.461, 2.658], [6.483, 5.545, 5.742], [2.753, 8.793, 5.482], [5.186, 10.275, 0.991], [5.667, 8.372, 10.501], [5.063, 7.441, 1.546], [3.447, 9.004, 8.065], [6.14, 10.394, 7.751], [7.985, 0.263, 2.501], [7.492, 3.182, 6.3], [11.086, 7.444, 9.443], [5.13, 1.442, 0.389], [0.656, 2.776, 4.999], [3.176, 2.31, 8.532], [1.905, 1.152, 6.639], [6.117, 1.495, 9.078], [8.367, 0.308, 8.15], [0.748, 6.305, 0.521], [9.975, 1.533, 3.765], [5.172, 3.901, 7.346], [3.091, 1.924, 4.431], [9.155, 9.512, 3.723], [10.885, 8.235, 5.272], [10.188, 0.772, 11.157], [2.678, 3.678, 6.435], [4.125, 10.901, 5.171], [5.491, 1.842, 5.306], [0.119, 9.501, 7.879], [6.053, 8.068, 6.485], [2.346, 8.673, 10.255], [7.769, 0.64, 5.586], [2.076, 10.493, 3.452], [6.921, 10.686, 10.243], [4.293, 10.617, 9.987], [2.171, 11.276, 9.049], [4.361, 9.161, 3.32], [1.366, 6.784, 7.537], [8.898, 8.765, 8.808], [2.383, 4.321, 11.171], [4.763, 3.524, 10.297], [7.511, 5.06, 8.086], [11.068, 3.774, 0.201], [9.14, 5.238, 1.328], [9.264, 9.856, 1.127], [0.636, 5.046, 9.445], [10.15, 5.651, 7.674], [8.86, 9.81, 6.269], [9.075, 5.709, 10.05], [9.076, 2.6, 1.617], [7.783, 3.738, 11.002], [9.503, 3.351, 8.693], [2.909, 0.311, 1.257], [6.973, 9.132, 2.383]], "Si": [[4.541, 0.39, 1.416], [3.73, 4.697, 10.356], [9.036, 4.895, 8.645], [0.149, 6.233, 8.429], [1.818, 1.295, 8.254], [5.594, 9.962, 10.786], [8.168, 5.231, 11.316], [6.862, 0.11, 8.752], [8.34, 9.999, 2.441], [9.415, 8.716, 5.118], [10.041, 3.91, 1.523], [8.622, 1.688, 2.874], [5.627, 8.314, 2.782], [6.639, 4.432, 6.886], [3.219, 9.73, 4.312], [5.525, 7.028, 0.074], [0.005, 2.371, 3.55], [4.43, 1.014, 4.45], [2.954, 9.854, 9.344], [10.459, 10.65, 0.335], [6.719, 7.107, 5.371], [7.092, 2.039, 5.235], [10.456, 8.944, 8.983], [3.631, 3.739, 7.749], [0.865, 4.954, 11.063], [2.108, 2.392, 5.606], [1.586, 0.029, 2.166], [8.932, 0.088, 6.613]]}}, "run_times": ["melt and quench on the learned potential PET-MAD-S 1.6 (with VASP's single points, to correct its pressure), 6 runs (99 to 102 atoms): 4,690 to 7,009 s each on 4 vCPUs (AMD EPYC).", "r²SCAN+rVV10 relaxation in VASP, 6 runs (99 to 102 atoms): 214 to 910 s each on 16 vCPUs (AMD EPYC, Intel Xeon).", "r²SCAN response to a field in VASP, 4 runs (100 to 102 atoms): 671 to 860 s each on 16 vCPUs (Intel Xeon).", "r²SCAN+rVV10 force constants in VASP, 4 runs (100 to 102 atoms): 376 to 651 s each on 16 vCPUs (AMD EPYC, Intel Xeon).", "r²SCAN+rVV10 elastic constants in VASP, 6 runs (99 to 102 atoms): 599 to 1,006 s each on 16 vCPUs (AMD EPYC, Intel Xeon).", "HSE06 levels in VASP, 4 runs (100 to 102 atoms): 124 to 353 s each on 16 vCPUs (AMD EPYC, Intel Xeon).", "r²SCAN optical spectrum in VASP, 4 runs (100 to 102 atoms): 327 to 586 s each on 16 vCPUs (AMD EPYC, Intel Xeon).", "r²SCAN response to a field in VASP (again, by damped steps, as the Born charges had missed their sum rule), 3 runs (100 to 102 atoms): 1,898 to 2,215 s each on 16 vCPUs (AMD EPYC)."]}